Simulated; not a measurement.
{"what": "the O 1s and Al 2p XPS lines at a defect", "defect": "interstitial H", "place": "1.5 Å into the amorphous SiO₂ from interface 2, amorphous Al₂O₃ over amorphous SiO₂", "stack": "amorphous Al₂O₃ on amorphous SiO₂", "series": ["XPS lines: interstitial H in a stack of amorphous Al₂O₃ on amorphous SiO₂, by its depth at interface 2, amorphous Al₂O₃ over amorphous SiO₂"], "model": "The clean cell has 235 atoms and is 11.0 × 11.0 Å in the plane. It repeats 11 Å of amorphous Al₂O₃ and 13 Å of amorphous SiO₂, with no vacuum. The periodic stack has 11 Å of amorphous Al₂O₃ and 13 Å of amorphous SiO₂, with two abrupt interfaces and no hydrogen. Both glasses were melted and quenched together, with walls to keep their cations from mixing, on the learned potential NEP89, and then annealed on the learned potential PET-MAD, while a restraint kept the layers from polarising along the normal. This one was chosen from 8 that r²SCAN relaxed, by their energies, gaps, built-in fields and odd coordinations. r²SCAN aged it by keeping whichever of 140 local disturbances lowered it, and relaxed its atoms and its period at a fixed area. It is one model of many possible local structures.", "method": "XPS binding energies by ΔSCF in VASP 6.6.1, with plane waves to 420 eV and PAW potentials, in the screened hybrid HSE06, the meta-GGA r²SCAN and the GGA PBEsol, each self-consistent. A binding energy is the total energy with one core electron taken from one atom, less the ground state's, with the atoms held. The valence electrons relax about the hole. The hole is spherical and has no spin, and the other core electrons are frozen, so there are no multiplets, spin–orbit splittings, satellites or widths. The structures were relaxed beforehand in our DFT code's HSE06. The runs have the one k-point (¼, ¼, ¼). The electron leaves the cell, and the hole's periodic images are removed by this study's own solution of Komsa and Pasquarello's model, with the layers' calculated optical permittivities. That leaves a lone hole at its nearest interface, with the thick layer on each side going on for ever, and with any layer of under 8.5 Å between them as it is. No layer has free carriers. The defect has the lowest form that a search found near its site, from starts that were built by rule or proposed by learned potentials. It's named as it was built, and its bonds show what it became. Only a few of the added and near atoms have a hole. Most near ones were picked for a bond to an added atom or for the largest change of their potential in our DFT code, so they aren't typical. Each charge has the spin that a search for lower electronic states found in our DFT code, and keeps it with the hole. Of the charges that stayed at the defect, those given are up to three that HSE06 has lowest as the Fermi level crosses the gap of amorphous Al₂O₃, with the one at its top, and the neutral one of a bare O vacancy. None under −4 was tried, and those over +4 only for some impurities and added protons. The defect's own images are removed by that model too, with static permittivities, and its cell is lined up with the clean stack at the far atoms. The PAW files are Al_GW, H, O and Si_GW. VASP's warning from BRMIX comes once, as a charged cell's run starts from neutral atoms' densities, and is harmless there. Where mixing didn't settle, a run went on by direct minimisation, and any error from FEXCP is that first try's.", "known_errors": "Against measurements, this study's HSE06 values (r²SCAN's at metals) were off on average by 0.32 eV (28.4%) in 55 shifts of atoms at interfaces or defects (with the right sign in 50 of the 51 of 0.3 eV or more), 0.33 eV (12.1%) in 16 shifts between layers (with the right sign in 16 of the 16 of 0.3 eV or more) and 0.42 eV (42% of a typical shift of 1 eV) in 38 lines counted from another element's or from a metal's Fermi level. Our marks are 25% with nine right signs in ten for each of the first two groups, and 0.5 eV for the third. By those, the first misses. Without GeO₂'s values, whose miss led us to change Ge's PAW file, the first group was 0.29 eV (26.6%) off, and the first misses. 49 more measured values have no calculated one. A measured peak's assignment to a bonding is itself often inferred, and some were measured on another shell, as Ga's and Ge's 3d. Of the shifts in the first two groups, O's 12 were 0.50 eV (32.1%) off. As a test of the frozen core, HSE06's shifts between gas molecules were set against all-electron ΔSCF in PySCF: O 1s was, on average over 15 shifts, 0.02 eV (1%) off; Al 2p was, on average over 2 shifts, 0.15 eV (12%) off. In r²SCAN, a cell of twice the area moved six shifts in three clean stacks by up to 0.04 eV (4% of a shift of 1 eV), and a 4 × 4 mesh of k-points by up to 0.01. A shift between two layers includes this model's interface dipole. Its error can only be judged from the band offsets, which have the functional's own error too. Over this study's defects the size checks average 0.02, 0.03 and 0.07 eV at charges 0, ±1 and ±2 (about 9, 3 and 6% of the initial-state changes), though far-reaching forms have none. At ±3 and ±4, where few have one, the correction for the defect's images averages 0.4 eV (25%). No higher charge has one, so those are the least sure. ", "notes": ["With the defect in charge +1, 4 bonds beyond the defect's own atoms have formed or broken, so the changes include a rearrangement of the stack."], "conventions": "A shift is positive where the binding energy is higher, and counts from a layer's mean line in the clean stack: O 1s and Al 2p from that of the amorphous Al₂O₃. A mean line is that of the layer's regular inner atoms, with their mean initial state and the mean screening of up to three of them. A shift's initial-state part is that of the core's Kohn–Sham level in the ground state, and its final-state part is the rest, which comes from how the hole is screened. Each binding energy is calculated as a difference from the same line in a gas, and put on an absolute scale by the measured O 1s at 539.9 eV in H₂O (as given in Huang, J. Chem. Theory Comput., 20, 7990, 2024) and Al 2p at 79.33 eV in Al(C₅H₇O₂)₃ (as given in Schaaf, Lawrence Berkeley Laboratory preprint LBL-4176, 1975, on an old scale that is probably about 0.2 eV low). A shift uses no measured value. The valence edge of amorphous Al₂O₃ is its bulk's, at the layer's middle in the clean stack, in each functional's own bands, and a crystal's includes spin–orbit coupling. Its distance from this cell's last filled level is our DFT code's, with r²SCAN's for PBEsol. A measurement from the Fermi level is higher by that level's height over the edge. An IAO charge is an atom's charge in our DFT code's intrinsic atomic orbitals, in HSE06, without the hole. Atoms keep their numbers in the clean stack. A depth counts from the plane that divides two layers, which an interface's own atoms can lie on either side of. Interface 1 is amorphous Al₂O₃ under amorphous SiO₂. Interface 2 is amorphous Al₂O₃ over amorphous SiO₂. Added atoms follow the last. A change is an atom's binding energy with the defect, less its own in the clean stack. Places in Å count from the defect's centre, with z across the layers. In the model of the images the defect is three Gaussian charges of either sign, at that centre and 4 Å above and below it, which add up to its own and are fitted to the far atoms' levels. A size check is what a cell of twice the area, relaxed again, would add to a line's initial-state part, going by the potential at that atom in our DFT code's HSE06. The values don't include it.", "mean_lines_of_the_clean_stack": [{"line": "Al 2p", "layer": "amorphous Al₂O₃", "inner_atoms": 24, "of_which_a_hole_counts_in_the_mean": 3, "shift_eV": "the zero", "Al 2p binding energy from the valence edge of amorphous Al₂O₃, eV": {"HSE06": 72.06, "r²SCAN": 72.88, "PBEsol": 73.17}, "standard_deviation_of_their_initial_state_shifts_in_PBEsol_eV": 0.43, "slope_of_the_layer's_initial_state_shifts_along_z_in_PBEsol_eV_per_nm": -0.09, "part of the line that is screening by the other layers, in the continuum model, eV": 0.03}, {"line": "O 1s", "layer": "amorphous Al₂O₃", "inner_atoms": 36, "of_which_a_hole_counts_in_the_mean": 3, "shift_eV": "the zero", "O 1s binding energy from the valence edge of amorphous Al₂O₃, eV": {"HSE06": 528.57, "r²SCAN": 529.46, "PBEsol": 529.8}, "standard_deviation_of_their_initial_state_shifts_in_PBEsol_eV": 0.51, "slope_of_the_layer's_initial_state_shifts_along_z_in_PBEsol_eV_per_nm": -0.09, "part of the line that is screening by the other layers, in the continuum model, eV": 0.03}, {"line": "O 1s", "layer": "amorphous SiO₂", "inner_atoms": 33, "of_which_a_hole_counts_in_the_mean": 3, "shift_eV": {"HSE06": 0.68, "r²SCAN": 0.68, "PBEsol": 0.68}, "O 1s binding energy from the valence edge of amorphous Al₂O₃, eV": {"HSE06": 529.25, "r²SCAN": 530.14, "PBEsol": 530.48}, "standard_deviation_of_their_initial_state_shifts_in_PBEsol_eV": 0.16, "slope_of_the_layer's_initial_state_shifts_along_z_in_PBEsol_eV_per_nm": -0.02, "part of the line that is screening by the other layers, in the continuum model, eV": -0.04}], "the_same_atoms_in_the_clean_stack": [{"atom": "O227", "place": "0.5 Å into the amorphous Al₂O₃ from interface 2", "bonds_angstrom": {"Al24": 1.768, "Al48": 1.782, "Al35": 1.85}, "bond_angles_degrees": [93, 116, 151], "iao_charge": -0.91, "O 1s shift, eV": {"HSE06": 0.8, "r²SCAN": 0.8, "PBEsol": 0.77}, "parts_of_PBEsol's_shift_eV": {"initial_state": 0.61, "final_state": 0.16}}, {"atom": "Al48", "place": "0.2 Å into the amorphous Al₂O₃ from interface 2", "bonds_angstrom": {"O91": 1.694, "O90": 1.755, "O227": 1.782, "O67": 1.809}, "iao_charge": 1.41, "Al 2p shift, eV": {"HSE06": 0.23, "r²SCAN": 0.23, "PBEsol": 0.25}, "parts_of_PBEsol's_shift_eV": {"initial_state": 0.03, "final_state": 0.22}}, {"atom": "O90", "place": "0.4 Å into the amorphous Al₂O₃ from interface 2", "bonds_angstrom": {"Al48": 1.755, "Al3": 1.789, "Al1": 1.816}, "bond_angles_degrees": [108, 119, 130], "iao_charge": -0.91, "O 1s shift, eV": {"HSE06": 1.02, "r²SCAN": 1.01, "PBEsol": 0.98}, "parts_of_PBEsol's_shift_eV": {"initial_state": 0.73, "final_state": 0.25}}], "with_the_defect": [{"charge": "+1", "net_spin_moment_mu_B": 0, "Fermi levels at which our DFT code's HSE06 has it lowest of the charges that stayed at the defect, in eV over the valence edge of amorphous Al₂O₃ where that layer comes nearest, in a gap of 5.44 eV": [0.0, 4.01], "place": "1.5 Å into the amorphous SiO₂ from interface 2", "new_bonds_angstrom": {"Al3–O74": 2.09, "Al35–O59": 1.82, "O227–H236": 0.98}, "broken_bonds_angstrom": {"Al35–O227": 3.8, "Al37–O197": 2.94}, "atoms_with_a_hole": [{"atom": "O227", "which": "bonded to the added H", "place": "0.5 Å into the amorphous SiO₂ from interface 2", "bonds_angstrom": {"H236": 0.977, "Al48": 1.805, "Al24": 1.812}, "bond_angles_degrees": [106, 112, 142], "iao_charge": -0.79, "O 1s shift, eV": {"HSE06": 2.82, "r²SCAN": 2.79, "PBEsol": 2.65}, "parts_of_PBEsol's_shift_eV": {"initial_state": 1.95, "final_state": 0.7}, "change_eV": {"HSE06": 2.01, "r²SCAN": 1.99, "PBEsol": 1.88}, "parts_of_PBEsol's_change_eV": {"initial_state": 1.34, "final_state": 0.54}, "size_check_eV": -0.01}, {"atom": "Al48", "which": "2.3 Å from the defect's centre", "place": "at interface 2", "bonds_angstrom": {"O91": 1.698, "O90": 1.756, "O67": 1.777, "O227": 1.805}, "iao_charge": 1.41, "Al 2p shift, eV": {"HSE06": 0.72, "r²SCAN": 0.7, "PBEsol": 0.72}, "parts_of_PBEsol's_shift_eV": {"initial_state": 0.45, "final_state": 0.27}, "change_eV": {"HSE06": 0.48, "r²SCAN": 0.47, "PBEsol": 0.47}, "parts_of_PBEsol's_change_eV": {"initial_state": 0.41, "final_state": 0.06}, "size_check_eV": 0.0}, {"atom": "O90", "which": "3.2 Å from the defect's centre", "place": "0.3 Å into the amorphous Al₂O₃ from interface 2", "bonds_angstrom": {"Al48": 1.756, "Al1": 1.766, "Al3": 1.806}, "bond_angles_degrees": [97, 121, 133], "iao_charge": -0.91, "O 1s shift, eV": {"HSE06": 1.27, "r²SCAN": 1.26, "PBEsol": 1.23}, "parts_of_PBEsol's_shift_eV": {"initial_state": 0.95, "final_state": 0.28}, "change_eV": {"HSE06": 0.25, "r²SCAN": 0.25, "PBEsol": 0.25}, "parts_of_PBEsol's_change_eV": {"initial_state": 0.22, "final_state": 0.03}, "size_check_eV": 0.02}], "near_atoms_angstrom": {"H236": [0.0, 0.0, 0.0], "O227": [0.2, 0.19, 0.94], "O220": [-1.12, -0.3, -1.62], "Al48": [-1.15, 1.22, 1.53], "Al24": [1.79, -0.53, 1.45], "O228": [1.88, -1.92, 0.49], "O91": [-1.19, 2.53, 0.45], "Si137": [-0.24, -0.82, -2.93], "O130": [1.27, -1.17, -2.62], "O90": [-2.7, 0.42, 1.75], "O99": [-1.5, -1.99, 2.17], "O176": [3.06, -0.21, -1.25], "Si141": [-2.74, -0.18, -1.96], "O202": [1.37, 3.13, 0.75], "O102": [3.27, 0.32, 1.27], "O79": [1.34, -1.02, 3.13], "Si153": [1.39, -3.41, 0.47]}, "PBEsol's initial-state changes of the near atoms' lines, with no hole, eV": {"O227 1s": 1.34, "O220 1s": 0.84, "Al48 2p": 0.41, "Al24 2p": 0.72, "O228 1s": 0.28, "O91 1s": 0.16, "Si137 2p": 0.55, "O130 1s": 0.49, "O90 1s": 0.22, "O99 1s": 0.61, "O176 1s": 0.51, "Si141 2p": 0.68, "O202 1s": 0.24, "O102 1s": 0.66, "O79 1s": 0.92, "Si153 2p": 0.25}}, {"charge": "−1", "net_spin_moment_mu_B": 0, "Fermi levels at which our DFT code's HSE06 has it lowest of the charges that stayed at the defect, in eV over the valence edge of amorphous Al₂O₃ where that layer comes nearest, in a gap of 5.44 eV": [4.02, 5.44], "place": "1.4 Å into the amorphous SiO₂ from interface 2", "new_bonds_angstrom": {"Al27–O67": 1.94, "Al48–H236": 1.56}, "broken_bonds_angstrom": {"Al48–O67": 2.91}, "atoms_with_a_hole": [{"atom": "O227", "which": "2.5 Å from the defect's centre", "place": "0.6 Å into the amorphous Al₂O₃ from interface 2", "bonds_angstrom": {"Al24": 1.783, "Al35": 1.786, "Al48": 1.828}, "bond_angles_degrees": [117, 118, 124], "iao_charge": -0.92, "O 1s shift, eV": {"HSE06": -0.19, "r²SCAN": -0.18, "PBEsol": -0.19}, "parts_of_PBEsol's_shift_eV": {"initial_state": -0.27, "final_state": 0.08}, "change_eV": {"HSE06": -0.99, "r²SCAN": -0.98, "PBEsol": -0.96}, "parts_of_PBEsol's_change_eV": {"initial_state": -0.88, "final_state": -0.08}, "size_check_eV": 0.0}, {"atom": "Al48", "which": "bonded to the added H", "place": "0.5 Å into the amorphous SiO₂ from interface 2", "bonds_angstrom": {"H236": 1.565, "O91": 1.719, "O90": 1.813, "O227": 1.828}, "iao_charge": 1.14, "Al 2p shift, eV": {"HSE06": -1.46, "r²SCAN": -1.45, "PBEsol": -1.35}, "parts_of_PBEsol's_shift_eV": {"initial_state": -1.46, "final_state": 0.11}, "change_eV": {"HSE06": -1.69, "r²SCAN": -1.68, "PBEsol": -1.6}, "parts_of_PBEsol's_change_eV": {"initial_state": -1.49, "final_state": -0.11}, "size_check_eV": -0.07}, {"atom": "O90", "which": "2.7 Å from the defect's centre", "place": "0.5 Å into the amorphous Al₂O₃ from interface 2", "bonds_angstrom": {"Al3": 1.798, "Al1": 1.798, "Al48": 1.813}, "bond_angles_degrees": [108, 118, 132], "iao_charge": -0.91, "O 1s shift, eV": {"HSE06": -0.08, "r²SCAN": -0.06, "PBEsol": -0.08}, "parts_of_PBEsol's_shift_eV": {"initial_state": -0.2, "final_state": 0.12}, "change_eV": {"HSE06": -1.1, "r²SCAN": -1.08, "PBEsol": -1.05}, "parts_of_PBEsol's_change_eV": {"initial_state": -0.93, "final_state": -0.12}, "size_check_eV": 0.02}], "near_atoms_angstrom": {"H236": [0.0, 0.0, 0.0], "Al48": [-0.34, 1.18, 0.97], "O220": [-0.82, -0.69, -2.05], "O227": [1.14, 1.0, 2.02], "O90": [-1.81, 0.68, 1.9], "O228": [2.22, -1.58, 0.49], "O91": [-0.44, 2.76, 0.31], "Al24": [2.34, -0.24, 1.57], "O99": [-0.68, -2.16, 2.12], "Al3": [-2.08, -1.07, 2.17], "Si137": [0.37, -0.68, -3.15], "O130": [1.84, -0.76, -2.59], "Si141": [-2.32, -0.18, -2.35], "O225": [-2.72, 1.19, -1.6], "O190": [-3.07, -1.61, 0.89], "Si153": [2.11, -3.14, 0.43], "Al5": [0.85, -2.31, 3.02]}, "PBEsol's initial-state changes of the near atoms' lines, with no hole, eV": {"Al48 2p": -1.49, "O220 1s": -0.52, "O227 1s": -0.88, "O90 1s": -0.93, "O228 1s": -0.57, "O91 1s": -0.86, "Al24 2p": -0.4, "O99 1s": -0.64, "Al3 2p": -0.51, "Si137 2p": -0.46, "O130 1s": -0.4, "Si141 2p": -0.42, "O225 1s": -0.41, "O190 1s": -0.47, "Si153 2p": -0.48, "Al5 2p": -0.54}}], "agreement_of_the_functionals_on_the_changes": {"margin": 0.1, "all methods": {"on_each_atom's_sign": {"agree": 6, "disagree": 0}, "on_each_pair's_order": {"agree": 14, "disagree": 0, "too_close_to_tell": 1}}, "r²SCAN against HSE06": {"on_each_atom's_sign": {"agree": 6, "disagree": 0}, "on_each_pair's_order": {"agree": 14, "disagree": 0, "too_close_to_tell": 1}, "mean_difference": 0.00167, "mean_absolute_difference_as_percent_of_the_mean_size": 1.1, "mean_absolute_difference_in_changes_between_atoms_as_percent_of_their_mean_size": 1.1}, "PBEsol against HSE06": {"on_each_atom's_sign": {"agree": 6, "disagree": 0}, "on_each_pair's_order": {"agree": 14, "disagree": 0, "too_close_to_tell": 1}, "mean_difference": 0.005, "mean_absolute_difference_as_percent_of_the_mean_size": 4.8, "mean_absolute_difference_in_changes_between_atoms_as_percent_of_their_mean_size": 5.4}}, "median minutes for one hole on 32 CPUs, with each functional starting from the last one's orbitals": {"PBEsol": 3.0, "r²SCAN": 3.3, "HSE06": 13.8}, "run_times": ["single points of the ground state in VASP, in PBEsol, then r²SCAN, then HSE06, 3 runs (235 to 236 atoms): 1,044 to 1,848 s each on 32 vCPUs (AMD EPYC, Intel Xeon).", "single points with a core hole in VASP, in PBEsol, then r²SCAN, then HSE06, 18 runs (235 to 236 atoms): 880 to 2,005 s each on 32 vCPUs (AMD EPYC, Intel Xeon)."]}